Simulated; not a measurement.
{"formula": "MgZnGe2O6", "space_group": "C2/c", "property": "infrared spectrum", "method": {"name": "r²SCAN, from the harmonic vibrations at Γ and the Born charges", "program": "dft", "known_error": "In our tests of r²SCAN on 200 measured infrared and Raman lines of 41 crystals, half of the frequencies were within 1.6% and nine in ten within 7%, soft ones worst, but no intensity was compared with a measurement."}, "notes": ["By symmetry, the optical modes are 14Ag + 16Bg, seen in Raman spectra alone; and 13Au + 14Bu, seen in infrared spectra alone.", "Only a few kinds of bond are examined in naming a mode's motion, so it may also stretch others.", "The lines are at their harmonic, transverse frequencies. Stability away from Γ wasn't calculated. Intensities are areas, averaged over directions and for a mole of the formula as it's written. A relative one has the largest as 100, and is null where symmetry forbids the line. Brackets give the direction of the field that is absorbed. Only the main shares of the kinetic energy are given.", "The remaining notes are on the crystal's structure and ground state.", "The gap in r²SCAN is typically 20 to 30% too narrow, by our tests."], "values": {"infrared_active_lines": 27, "strongest_line_cm-1": 745, "its_intensity_km_per_mol": 1017, "total_intensity_km_per_mol": 5783, "highest_polar_longitudinal_frequency_cm-1": 879, "lines": [{"frequency_cm-1": 97, "symmetry": "Bg", "relative_intensity": null, "raman_active": true, "kinetic_energy": "Zn 65%, Ge 28%"}, {"frequency_cm-1": 107, "symmetry": "Ag", "relative_intensity": null, "raman_active": true, "kinetic_energy": "Ge 69%, O 23%"}, {"frequency_cm-1": 126, "symmetry": "Bu (⊥ b)", "relative_intensity": 10, "raman_active": false, "kinetic_energy": "Zn 73%"}, {"frequency_cm-1": 126, "symmetry": "Ag", "relative_intensity": null, "raman_active": true, "kinetic_energy": "Zn 73%, Ge 20%"}, {"frequency_cm-1": 128, "symmetry": "Bg", "relative_intensity": null, "raman_active": true, "kinetic_energy": "Zn 42%, Ge 37%, O 18%"}, {"frequency_cm-1": 153, "symmetry": "Au (∥ b)", "relative_intensity": 11, "raman_active": false, "kinetic_energy": "Zn 75%, Ge 15%"}, {"frequency_cm-1": 166, "symmetry": "Bg", "relative_intensity": null, "raman_active": true, "kinetic_energy": "Zn 55%, O 29%"}, {"frequency_cm-1": 177, "symmetry": "Bu (⊥ b)", "relative_intensity": 0, "raman_active": false, "kinetic_energy": "O 29%, Ge 27%, Zn 25%"}, {"frequency_cm-1": 181, "symmetry": "Ag", "relative_intensity": null, "raman_active": true, "kinetic_energy": "Ge 51%, O 33%"}, {"frequency_cm-1": 184, "symmetry": "Bg", "relative_intensity": null, "raman_active": true, "kinetic_energy": "Ge 53%, O 32%"}, {"frequency_cm-1": 191, "symmetry": "Au (∥ b)", "relative_intensity": 0, "raman_active": false, "kinetic_energy": "Ge 53%, O 33%"}, {"frequency_cm-1": 204, "symmetry": "Bu (⊥ b)", "relative_intensity": 16, "raman_active": false, "kinetic_energy": "Ge 52%, O 42%"}, {"frequency_cm-1": 217, "symmetry": "Ag", "relative_intensity": null, "raman_active": true, "kinetic_energy": "Ge 57%, O 30%"}, {"frequency_cm-1": 231, "symmetry": "Bu (⊥ b)", "relative_intensity": 3, "raman_active": false, "kinetic_energy": "O 60%, Ge 18%"}, {"frequency_cm-1": 242, "symmetry": "Bg", "relative_intensity": null, "raman_active": true, "kinetic_energy": "O 41%, Ge 34%, Mg 23%"}, {"frequency_cm-1": 252, "symmetry": "Au (∥ b)", "relative_intensity": 1, "raman_active": false, "kinetic_energy": "O 79%, Ge 20%"}, {"frequency_cm-1": 256, "symmetry": "Bu (⊥ b)", "relative_intensity": 17, "raman_active": false, "kinetic_energy": "O 57%, Zn 17%, Mg 16%"}, {"frequency_cm-1": 274, "symmetry": "Au (∥ b)", "relative_intensity": 0, "raman_active": false, "kinetic_energy": "Ge 55%, O 42%"}, {"frequency_cm-1": 276, "symmetry": "Bg", "relative_intensity": null, "raman_active": true, "kinetic_energy": "O 69%, Ge 19%"}, {"frequency_cm-1": 278, "symmetry": "Ag", "relative_intensity": null, "raman_active": true, "kinetic_energy": "O 78%"}, {"frequency_cm-1": 283, "symmetry": "Bu (⊥ b)", "relative_intensity": 13, "raman_active": false, "kinetic_energy": "O 57%, Mg 25%"}, {"frequency_cm-1": 304, "symmetry": "Bg", "relative_intensity": null, "raman_active": true, "kinetic_energy": "O 46%, Mg 44%"}, {"frequency_cm-1": 316, "symmetry": "Bg", "relative_intensity": null, "raman_active": true, "kinetic_energy": "O 61%, Ge 28%"}, {"frequency_cm-1": 317, "symmetry": "Au (∥ b)", "relative_intensity": 0, "raman_active": false, "kinetic_energy": "O 87%"}, {"frequency_cm-1": 324, "symmetry": "Au (∥ b)", "relative_intensity": 0, "raman_active": false, "kinetic_energy": "Mg 46%, Ge 27%, O 24%"}, {"frequency_cm-1": 335, "symmetry": "Ag", "relative_intensity": null, "raman_active": true, "kinetic_energy": "O 45%, Mg 42%"}, {"frequency_cm-1": 344, "symmetry": "Ag", "relative_intensity": null, "raman_active": true, "kinetic_energy": "O 76%, Mg 22%"}, {"frequency_cm-1": 348, "symmetry": "Bu (⊥ b)", "relative_intensity": 12, "raman_active": false, "kinetic_energy": "O 66%, Mg 26%"}, {"frequency_cm-1": 372, "symmetry": "Au (∥ b)", "relative_intensity": 69, "raman_active": false, "kinetic_energy": "O 74%"}, {"frequency_cm-1": 373, "symmetry": "Ag", "relative_intensity": null, "raman_active": true, "kinetic_energy": "O 88%"}, {"frequency_cm-1": 377, "symmetry": "Bg", "relative_intensity": null, "raman_active": true, "kinetic_energy": "O 57%, Mg 31%"}, {"frequency_cm-1": 395, "symmetry": "Ag", "relative_intensity": null, "raman_active": true, "kinetic_energy": "O 85%, Ge 15%"}, {"frequency_cm-1": 400, "symmetry": "Bu (⊥ b)", "relative_intensity": 53, "raman_active": false, "kinetic_energy": "O 59%, Mg 29%"}, {"frequency_cm-1": 419, "symmetry": "Au (∥ b)", "relative_intensity": 25, "raman_active": false, "kinetic_energy": "O 70%, Ge 20%"}, {"frequency_cm-1": 421, "symmetry": "Bg", "relative_intensity": null, "raman_active": true, "kinetic_energy": "O 67%, Ge 16%"}, {"frequency_cm-1": 421, "symmetry": "Bu (⊥ b)", "relative_intensity": 31, "raman_active": false, "kinetic_energy": "Mg 50%, O 47%"}, {"frequency_cm-1": 441, "symmetry": "Bg", "relative_intensity": null, "raman_active": true, "kinetic_energy": "Mg 56%, O 41%"}, {"frequency_cm-1": 449, "symmetry": "Bu (⊥ b)", "relative_intensity": 19, "raman_active": false, "kinetic_energy": "O 77%"}, {"frequency_cm-1": 456, "symmetry": "Ag", "relative_intensity": null, "raman_active": true, "kinetic_energy": "O 87%"}, {"frequency_cm-1": 473, "symmetry": "Au (∥ b)", "relative_intensity": 2, "raman_active": false, "kinetic_energy": "O 98%"}, {"frequency_cm-1": 479, "symmetry": "Bg", "relative_intensity": null, "raman_active": true, "kinetic_energy": "O 90%"}, {"frequency_cm-1": 535, "symmetry": "Bu (⊥ b)", "relative_intensity": 46, "raman_active": false, "kinetic_energy": "O 76%, Ge 20%", "motion": "stretches Ge–O"}, {"frequency_cm-1": 556, "symmetry": "Ag", "relative_intensity": null, "raman_active": true, "kinetic_energy": "O 83%"}, {"frequency_cm-1": 574, "symmetry": "Bg", "relative_intensity": null, "raman_active": true, "kinetic_energy": "O 76%, Ge 23%", "motion": "stretches Ge–O"}, {"frequency_cm-1": 582, "symmetry": "Au (∥ b)", "relative_intensity": 6, "raman_active": false, "kinetic_energy": "O 84%, Ge 15%", "motion": "stretches Ge–O"}, {"frequency_cm-1": 713, "symmetry": "Ag", "relative_intensity": null, "raman_active": true, "kinetic_energy": "O 91%", "motion": "stretches Ge–O"}, {"frequency_cm-1": 714, "symmetry": "Bu (⊥ b)", "relative_intensity": 58, "raman_active": false, "kinetic_energy": "O 91%", "motion": "stretches Ge–O"}, {"frequency_cm-1": 724, "symmetry": "Bg", "relative_intensity": null, "raman_active": true, "kinetic_energy": "O 87%", "motion": "stretches Ge–O"}, {"frequency_cm-1": 725, "symmetry": "Au (∥ b)", "relative_intensity": 37, "raman_active": false, "kinetic_energy": "O 89%", "motion": "stretches Ge–O"}, {"frequency_cm-1": 745, "symmetry": "Bu (⊥ b)", "relative_intensity": 100, "raman_active": false, "kinetic_energy": "O 83%, Ge 16%", "motion": "stretches Ge–O"}, {"frequency_cm-1": 786, "symmetry": "Ag", "relative_intensity": null, "raman_active": true, "kinetic_energy": "O 81%, Ge 19%", "motion": "stretches Ge–O"}, {"frequency_cm-1": 793, "symmetry": "Bg", "relative_intensity": null, "raman_active": true, "kinetic_energy": "O 92%", "motion": "stretches Ge–O"}, {"frequency_cm-1": 797, "symmetry": "Au (∥ b)", "relative_intensity": 6, "raman_active": false, "kinetic_energy": "O 98%", "motion": "stretches Ge–O"}, {"frequency_cm-1": 826, "symmetry": "Bg", "relative_intensity": null, "raman_active": true, "kinetic_energy": "O 89%", "motion": "stretches Ge–O"}, {"frequency_cm-1": 832, "symmetry": "Bu (⊥ b)", "relative_intensity": 14, "raman_active": false, "kinetic_energy": "O 89%", "motion": "stretches Ge–O"}, {"frequency_cm-1": 835, "symmetry": "Ag", "relative_intensity": null, "raman_active": true, "kinetic_energy": "O 93%", "motion": "stretches Ge–O"}, {"frequency_cm-1": 842, "symmetry": "Au (∥ b)", "relative_intensity": 19, "raman_active": false, "kinetic_energy": "O 84%, Ge 16%", "motion": "stretches Ge–O"}]}, "structure": {"cell": {"a": 9.701, "b": 9.017, "c": 5.175, "beta": 102.51}, "sites": [["Mg", "4e", 0, 0.0931, 0.25], ["Zn", "4e", 0, 0.7343, 0.25], ["Ge", "8f", 0.1998, 0.4067, 0.2802], ["O", "8f", 0.1164, 0.0873, 0.6323], ["O", "8f", 0.1168, 0.2551, 0.1152], ["O", "8f", 0.1401, 0.4327, 0.5823]], "relaxed_in": "r²SCAN", "starting_structure": "a calculated one from the Alexandria database"}, "ground_state": {"method": "r²SCAN", "program": "dft", "energy_above_hull_meV_per_atom": 20, "magnetic_order": "none"}, "notes_on_the_results": {"notes": ["The Born charges, as means over directions and each element's atoms, are 2.23 for Mg, 2.42 for Zn, 3.26 for Ge and −1.86 for O. A line's dipole needn't follow from the mean Born charges, since their principal values run from −2.73 to −1.22 for O."]}, "run_times": {"this_property": ["r²SCAN DFPT Γ-point phonons, permittivity and Born charges with their ground state (20 atoms, 48 k-points, further k-points of its own for the field's response): 42 s on 16 vCPUs (AMD EPYC)."]}}